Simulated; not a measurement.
{"formula": "SrCaSi2P4", "space_group": "I-4", "property": "infrared spectrum", "method": {"name": "r²SCAN, from the harmonic vibrations at Γ and the Born charges", "program": "dft", "known_error": "In our tests of r²SCAN on 200 measured infrared and Raman lines of 41 crystals, half of the frequencies were within 1.6% and nine in ten within 7%, soft ones worst, but no intensity was compared with a measurement."}, "notes": ["By symmetry, the optical modes are 3A, seen in Raman spectra alone; and 6B + 6E, seen in both Raman and infrared spectra.", "Only a few kinds of bond are examined in naming a mode's motion, so it may also stretch others.", "The lines are at their harmonic, transverse frequencies. Stability away from Γ wasn't calculated. Intensities are areas, averaged over directions and for a mole of the formula as it's written. A relative one has the largest as 100, and is null where symmetry forbids the line. Brackets give the direction of the field that is absorbed. Only the main shares of the kinetic energy are given.", "The remaining notes are on the crystal's structure and ground state.", "The gap in r²SCAN is typically 20 to 30% too narrow, by our tests."], "caution": "Some of these results are doubtful; see the notes after them.", "structure": {"cell": {"a": 6.72, "c": 7.911}, "sites": [["Sr", "2a", 0, 0, 0], ["Ca", "2c", 0, 0.5, 0.25], ["Si", "2b", 0, 0, 0.5], ["Si", "2d", 0, 0.5, 0.75], ["P", "8g", 0.1649, 0.2437, 0.6318]], "relaxed_in": "r²SCAN", "starting_structure": "a calculated one from the Open Quantum Materials Database"}, "values": {"infrared_active_lines": 12, "strongest_line_cm-1": 499, "its_intensity_km_per_mol": 1686, "total_intensity_km_per_mol": 4387, "highest_polar_longitudinal_frequency_cm-1": 534, "lines": [{"frequency_cm-1": 75, "symmetry": "B (∥ c)", "relative_intensity": 18, "raman_active": true, "kinetic_energy": "Ca 70%, P 20%"}, {"frequency_cm-1": 95, "symmetry": "B (∥ c)", "relative_intensity": 1, "raman_active": true, "kinetic_energy": "Sr 67%, Ca 16%"}, {"frequency_cm-1": 117, "symmetry": "E (⊥ c)", "relative_intensity": 3, "raman_active": true, "kinetic_energy": "P 54%, Sr 33%"}, {"frequency_cm-1": 157, "symmetry": "A", "relative_intensity": null, "raman_active": true, "kinetic_energy": "P 100%"}, {"frequency_cm-1": 163, "symmetry": "E (⊥ c)", "relative_intensity": 3, "raman_active": true, "kinetic_energy": "P 43%, Ca 20%, Sr 19%"}, {"frequency_cm-1": 179, "symmetry": "E (⊥ c)", "relative_intensity": 29, "raman_active": true, "kinetic_energy": "Ca 52%, P 31%"}, {"frequency_cm-1": 220, "symmetry": "B (∥ c)", "relative_intensity": 16, "raman_active": true, "kinetic_energy": "P 68%, Si 32%"}, {"frequency_cm-1": 255, "symmetry": "E (⊥ c)", "relative_intensity": 25, "raman_active": true, "kinetic_energy": "P 51%, Si 37%"}, {"frequency_cm-1": 300, "symmetry": "B (∥ c)", "relative_intensity": 0, "raman_active": true, "kinetic_energy": "Si 53%, P 47%"}, {"frequency_cm-1": 302, "symmetry": "A", "relative_intensity": null, "raman_active": true, "kinetic_energy": "P 100%"}, {"frequency_cm-1": 395, "symmetry": "A", "relative_intensity": null, "raman_active": true, "kinetic_energy": "P 100%", "motion": "stretches Si–P"}, {"frequency_cm-1": 403, "symmetry": "B (∥ c)", "relative_intensity": 2, "raman_active": true, "kinetic_energy": "P 56%, Si 44%", "motion": "stretches Si–P"}, {"frequency_cm-1": 449, "symmetry": "B (∥ c)", "relative_intensity": 17, "raman_active": true, "kinetic_energy": "P 60%, Si 40%", "motion": "stretches Si–P"}, {"frequency_cm-1": 469, "symmetry": "E (⊥ c)", "relative_intensity": 47, "raman_active": true, "kinetic_energy": "Si 66%, P 34%", "motion": "stretches Si–P"}, {"frequency_cm-1": 499, "symmetry": "E (⊥ c)", "relative_intensity": 100, "raman_active": true, "kinetic_energy": "Si 53%, P 47%", "motion": "stretches Si–P"}]}, "ground_state": {"method": "r²SCAN", "program": "dft", "energy_above_hull_meV_per_atom": 32, "magnetic_order": "none"}, "notes_on_the_results": {"notes": ["The Born charges, as means over directions and each element's atoms, are 2.34 for Sr, 2.59 for Ca, 2.45 for Si and −2.46 for P. A line's dipole needn't follow from the mean Born charges, since their principal values run from 1.57 to 2.99 for Si.", "The stiffness against its softest strain is too small, or too uncertain, to tell whether the structure is mechanically stable."]}, "run_times": {"this_property": ["r²SCAN DFPT Γ-point phonons, permittivity and Born charges with their ground state (8 atoms, 96 k-points, further k-points of its own for the field's response): 22 s on 16 vCPUs (AMD EPYC)."]}}